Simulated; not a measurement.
{"formula": "Ba4Sn3MoO12", "space_group": "I4/mmm", "property": "a calculation that gave no result", "of": {"calculation": "magnetocrystalline anisotropy", "settings": {"functional": "r2SCAN", "self-consistent": false}}, "method": {"name": "magnetocrystalline anisotropy, for the crystal as relaxed in r²SCAN+U (U = 2.7 eV on Mo)", "program": "dft"}, "notes": ["The remaining notes are on the crystal's structure and ground state.", "The gap in r²SCAN+U may be too narrow, but a U on Mo or W can also open a gap in a crystal that is really a metal.", "r²SCAN+U can choose the wrong magnetic order, or give one to a crystal that really has none.", "With a U, an order of the d orbitals can distort a crystal far more than it really does."], "caution": "The crystal's structure or ground state is in some doubt; see the notes after the results.", "structure": {"cell": {"a": 8.218, "c": 8.305}, "sites": [["Ba", "8f", 0.25, 0.25, 0.25], ["Sn", "2a", 0, 0, 0], ["Sn", "4c", 0, 0.5, 0], ["Mo", "2b", 0, 0, 0.5], ["O", "4d", 0, 0.5, 0.25], ["O", "4e", 0, 0, 0.2458], ["O", "8i", 0.2518, 0, 0], ["O", "8j", 0.2535, 0.5, 0]], "relaxed_in": "r²SCAN+U (U = 2.7 eV on Mo)", "starting_structure": "a calculated one from the Alexandria database"}, "ground_state": {"method": "r²SCAN+U", "program": "dft", "energy_above_hull_meV_per_atom": 12, "magnetic_order": "antiferromagnetic", "kind_of_order_is_decided_in_this_method": false}, "notes_on_the_results": {"notes": ["The anisotropy is not settled, since the spins' response to spin–orbit coupling could not be solved in second variation. Self-consistent runs, which don't need that response, weren't made.", "The remaining notes are on the crystal's structure and ground state.", "The crystal's relaxation began in space group Im-3m with 20 atoms in the primitive cell, and didn't keep that symmetry.", "The magnetic order is undecided, since the lowest states are too close to rank with confidence. The spins lie 7.1 Å or more apart and hardly couple, so they would be paramagnetic at all but the lowest temperatures.", "The gap depends on the order: in r²SCAN+U and on the same k-points, another state, with a net moment of 2.0 μB per formula unit, has a gap that is 0.11 eV narrower."]}, "run_times": {"this_calculation": ["r²SCAN single point with force-theorem magnetic anisotropy, stopped by an error (40 atoms, 18 k-points, spin-polarised): 89 s on 16 vCPUs (AMD EPYC).", "r²SCAN single point, 2 runs (40 atoms, spin-polarised): 18 s (18 k-points) and 34 s (32 k-points) on 16 vCPUs (AMD EPYC).", "pymatgen, Ewald sums of magnetic dipoles: 1 s on 4 vCPUs (Intel Xeon).", "Together these used 38 vCPU-minutes."]}}